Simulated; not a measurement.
{"formula": "ZnMoO4", "space_group": "P-1", "property": "the electronic and static permittivities, Born charges and optical vibrations at Γ", "method": {"name": "the dielectric response, starting from the crystal as relaxed in HSEsol", "program": "our DFT code", "run_in": "HSEsol", "as_run": ["Our DFT code calculated the response to a field and the vibrations at Γ by perturbation theory in HSEsol, for the relaxed crystal. The force constants come from a coarser k-mesh than usual, and are corrected by the change that r²SCAN shows between the two."], "by_quantity": ["birefringence: HSEsol, of the electrons alone, at long wavelengths; in size", "refractive index: HSEsol, of the electrons alone, at long wavelengths"], "in_general": "Perturbation theory gives the electronic permittivity and, except in most magnets, the Born charges. Where it can't take the ground state's functional, another stands in. Harmonic vibrations give the ions' part. Against measurements, r²SCAN's electronic permittivity was typically 5% off (HSE06's 2%), at worst 31% high or 66% low, and the top frequency 3%. Across 120 crystals, r²SCAN's static permittivity was typically 4% off below 20, and 21% above. Our DFT code gives the electrons' response and force constants. A repeat uses VASP. Our own scripts take slopes where runs give only forces or Berry phases, impose symmetry and sum rules, find the modes, and apply Gonze and Lee's formulas."}, "notes": ["Our DFT code calculated the response to a field and the vibrations at Γ by perturbation theory in HSEsol, for the relaxed crystal. The force constants come from a coarser k-mesh than usual, and are corrected by the change that r²SCAN shows between the two."], "structure": {"cell": {"a": 6.926, "b": 8.279, "c": 9.67, "alpha": 96.54, "beta": 107.12, "gamma": 101.88}, "sites": [["Zn", "2i", 0.0322, 0.1154, 0.2882], ["Zn", "2i", 0.2528, 0.6943, 0.9097], ["Zn", "2i", 0.4666, 0.3035, 0.5127], ["Mo", "2i", 0.0218, 0.2952, 0.6242], ["Mo", "2i", 0.3019, 0.3946, 0.1617], ["Mo", "2i", 0.494, 0.0134, 0.2431], ["O", "2i", 0.0209, 0.1229, 0.713], ["O", "2i", 0.049, 0.2694, 0.1436], ["O", "2i", 0.143, 0.27, 0.4854], ["O", "2i", 0.1499, 0.4789, 0.7514], ["O", "2i", 0.234, 0.7027, 0.4622], ["O", "2i", 0.2608, 0.5567, 0.0707], ["O", "2i", 0.2645, 0.8681, 0.7633], ["O", "2i", 0.3408, 0.9029, 0.0724], ["O", "2i", 0.3506, 0.1403, 0.3161], ["O", "2i", 0.4425, 0.2847, 0.0822], ["O", "2i", 0.4451, 0.4795, 0.3497], ["O", "2i", 0.452, 0.1292, 0.6446]], "relaxed_in": "HSEsol", "starting_structure": "a measured one from the Crystallography Open Database"}, "values": {"electronic_permittivity": 3.33, "static_permittivity": 8.5, "refractive_index": 1.826, "birefringence": 0.052, "lowest_optical_vibration_at_Γ_in_cm⁻¹": 55, "highest_vibration_at_Γ_without_the_longitudinal_shift_in_cm⁻¹": 1044, "highest_vibration_at_Γ_with_the_longitudinal_shift_in_cm⁻¹": 1052}, "notes_on_the_results": {"notes": ["Electronic permittivity ε∞, with the ions held: principal values of 3.23, 3.36 and 3.42, with a mean of 3.33. Well below the gap and above the vibrations, the mean gives a refractive index of 1.826, and the birefringence is 0.052.", "Born charges in e, as means over directions, with their range over an element's sites: Zn +2.61 to +3.11, Mo +3.98 to +4.40, O −2.06 to −1.54.", "Static permittivity, with the ions free and the cell held: principal values of 7.41, 8.99 and 9.17, with a mean of 8.52. Of the 5.19 that the ions add to the mean, 0.75 comes from the vibration at 159 cm⁻¹ (kinetic energy 46% Zn, 43% O and 11% Mo) and 0.46 from that at 187 cm⁻¹ (59% O and 35% Zn). The lowest vibration that adds 0.1 or more is at 132 cm⁻¹ (47% Zn, 35% O and 17% Mo), and adds 0.24. The polar vibrations' mean frequency, weighted by what each adds and taken over inverse squares, is 186 cm⁻¹. That leaves out those under 78 cm⁻¹, which together add only 0.07.", "Optical vibrations at Γ, without the longitudinal shift, run from 55 to 1044 cm⁻¹, and number 105. The lowest one's kinetic energy is 42% Mo, 35% O and 23% Zn, and the highest one's 89% O and 10% Mo. With the field that a long polar wave brings, the highest frequency in any direction is 1052 cm⁻¹."]}, "run_times": {"this_calculation": ["Our DFT code, HSEsol DFPT Γ-point phonons with their ground state (36 atoms, 12 k-points): 2.9 h on 32 vCPUs (AMD EPYC).", "Our DFT code, r²SCAN DFPT Γ-point phonons with their ground state, 2 runs (36 atoms): 2.4 min (12 k-points) and 3.8 min (24 k-points) on 16 vCPUs (Intel Xeon).", "Our DFT code, HSEsol single point (36 atoms, 8 k-points): 4.1 min on 16 vCPUs (AMD EPYC).", "Our DFT code, HSEsol DFPT permittivity and Born charges with their ground state (36 atoms, 8 k-points): 6.4 min on 32 vCPUs (AMD EPYC).", "Together these used 100 vCPU-hours."]}}